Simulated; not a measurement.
{"formula": "AlAs", "space_group": "F-43m", "property": "the formation energy and the cohesive energy", "method": {"name": "the RPA on formation and cohesion, starting from the crystal as relaxed in r²SCAN", "program": "VASP 6.6.1", "as_run": ["VASP calculated the energy by the RPA, with exact exchange, on r²SCAN's orbitals, for the structure that r²SCAN relaxed, and moved no atom."], "by_quantity": ["formation energy: RPA; from grey As", "cohesive energy: RPA"], "in_general": "Exact exchange plus correlation in the random-phase approximation (RPA), on r²SCAN's orbitals, for the relaxed crystal, its elements and most free atoms, without vibrations. It takes metals and magnets. In our tests it missed 41 measured formation enthalpies by 0.05 eV per atom on average, and r²SCAN by 0.07. Twelve light insulators' cohesive energies were 0.1 to 0.4 eV per atom below the measurements in Goldzak et al. (2022). VASP gives the exchange and correlation energies. In a second check, our DFT code repeats them for the crystal and most elements, but no free atom. Our own scripts combine and extrapolate runs with several cutoffs, k-meshes, boxes and frozen cores.", "caveats": ["The error is judged from the changes with the k-mesh and from tests against a second program. The cohesive energy's error also has an allowance for the free atoms, which is largest, and partly a guess, for an open d shell. Both errors leave out the RPA's own error.", "The RPA's orbitals, r²SCAN's and not PBEsol's, were chosen here partly because they matched measured energies and volumes slightly better, in tests that may have included this crystal."]}, "notes": ["VASP calculated the energy by the RPA, with exact exchange, on r²SCAN's orbitals, for the structure that r²SCAN relaxed, and moved no atom.", "The error is judged from the changes with the k-mesh and from tests against a second program. The cohesive energy's error also has an allowance for the free atoms, which is largest, and partly a guess, for an open d shell. Both errors leave out the RPA's own error. Between two forms of one formula the elements cancel, which usually leaves an error of 0.01 to 0.025 eV per atom. The calculations went as far as 125 k-points for AlAs."], "values": {"formation_energy_by_the_RPA_in_eV_per_atom": "-0.67 (from grey As)", "cohesive_energy_by_the_RPA_in_eV_per_atom": 3.69}, "structure": {"cell": {"a": 5.678}, "sites": [["Al", "4a", 0, 0, 0], ["As", "4c", 0.25, 0.25, 0.25]], "relaxed_in": "r²SCAN", "starting_structure": "a measured one from the Crystallography Open Database"}, "notes_on_the_results": {"notes": ["Formation energy by the RPA: −0.67 ± 0.03 eV per atom, from fcc Al (space group Fm-3m) and grey As (space group R-3m), whose energies were found beforehand. Solid Al and As are as r²SCAN+rVV10 relaxed them.", "r²SCAN itself gives a formation energy of −0.626 eV per atom, from black As (space group Cmce, not its usual form).", "Cohesive energy by the RPA: 3.69 ± 0.05 eV per atom, from free atoms, without zero-point motion. For comparison, it gives 3.22 for fcc Al and 2.82 for grey As, in eV per atom.", "r²SCAN itself gives a cohesive energy of 3.86 eV per atom."], "on_the_method": {"uncertainty_of_the_calculation": {"formation energy": "0.03 eV per atom", "cohesive energy": "0.05 eV per atom"}}}, "run_times": {"this_calculation": ["Choice of k-meshes: 1 s on 4 vCPUs (AMD EPYC).", "VASP, r²SCAN ground state, 4 runs (2 atoms): from 6 s (4×4×4 k-mesh) to 9 s (864 k-points) on 16 vCPUs (AMD EPYC), summing to 29 s.", "VASP, RPA@r²SCAN total energy with its ground state (2 atoms, 4×4×4 k-mesh, 400 eV cutoff, all bands, 267 eV response cutoff): 71 s on 16 vCPUs (AMD EPYC).", "VASP, EXX@r²SCAN energy with its ground state, 2 runs (2 atoms, 3×3×3 k-mesh): 12 to 27 s each on 16 vCPUs (AMD EPYC).", "VASP, RPA@r²SCAN total energy at reduced cutoffs with its ground state, 2 runs (2 atoms, 320 eV cutoff, bands to 220 eV, 150 eV response cutoff): 24 s (4×4×4 k-mesh) and 39 s (5×5×5 k-mesh) on 16 vCPUs (AMD EPYC).", "Together these used 54 vCPU-minutes."]}}